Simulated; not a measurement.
{"material": "amorphous SiO₂/largely crystalline HfO₂ with an oxide layer of 50% Ga and 50% Sr", "family": "dipole layers between amorphous silica and largely crystalline hafnia", "design": {"dopant": "Sr", "codopant": "Ga", "share": 50}, "added_cations_1e14_per_cm2": {"Ga": 3.63, "Sr": 3.63}, "method": "Learned potentials made this structure. NEP89 quenched the two films, and PET-MAD relaxed them, and then, with every mass set to 25 u, melted the middle of the stack at 5000 K, held it at 3200 K for 4.5 ps, cooled it to 1400 K in 9 ps and then to 100 K, and relaxed it. r²SCAN at 500 eV (PAW, Γ point, dipole correction) then relaxed it for up to 12 steps, towards 0.12 eV/Å. Atoms tagged 0 stayed where the potentials put them, and those tagged 2 moved as one body. The undoped stacks' and crystalline oxides' values were calculated beforehand in the DFT code, with the same PAW files. A threshold shift is the vacuum step of a blank, which is the same stack with a layer of HfO₂, less this stack's.", "check_against_measurements": "This method missed its check: for six elements, differences between mean shifts were 0.32 V off, where 0.25 was allowed and predicting no change gives 0.44. That supports a large change's direction, and not its size. The other quantities are unchecked. No measured shift was compared for Ga. Measured with Sr alone, in other stacks: the most negative of five caps of unknown dose (Kirsch et al., Applied Physics Letters, 2008), whose shifts were 0.25 to 0.6 V in size (Sivasubramani et al., VLSI Symposium 2007).", "limits": "There is no silicon channel, gate metal or fixed charge, and the layer was put at the interface by hand. The potentials have no explicit long-range electrostatics. PET-MAD's energies favour large dipoles more than r²SCAN's do, so it probably exaggerates differences between layers. The slab's free faces can set its gap. The melt's height is fixed by an assumed volume for each oxide, which the added thickness mostly repeats.", "note": "This is one small glass. Its step scatters from glass to glass by 0.6 to 1.2 V, depending on the layer, so only the mean of many is a prediction. A state's shares are as the DFT code divides it among the atoms, and another division would give other shares.", "zero_of_the_shifts": "The blank only adds HfO₂ to HfO₂, which should shift nothing, yet its vacuum step lies 0.26 ± 0.05 V from that of the stack with no layer, for an unknown cause. So the zero of these shifts is unsure by about that much, and those from the blank were mostly more negative than the measured ones.", "threshold_shift_of_all_cells_V": {"mean": -0.615, "standard_error": 0.08, "cells": 128, "mean_from_the_stack_with_no_layer": -0.35}, "r2SCAN": {"vacuum_step_hafnia_less_silica_eV": -1.099, "slab_gap_eV": 4.374, "highest_filled_state_shares": {"O": 0.95, "Si": 0.0, "Hf": 0.05, "Sr": 0.0, "Ga": 0.0}, "lowest_empty_state_shares": {"O": 0.41, "Si": 0.0, "Hf": 0.56, "Sr": 0.01, "Ga": 0.01}, "threshold_shift_V": -0.316, "largest_force_left_eV_per_angstrom": 0.071, "dopants": {"Ga": {"effective_coordination_number": 4.15, "oxygen_bond_angstrom": 1.865, "share_of_its_oxygens_on_Si": 0.62, "share_of_its_oxygens_on_Hf": 0.44}, "Sr": {"effective_coordination_number": 5.53, "oxygen_bond_angstrom": 2.54, "share_of_its_oxygens_on_Si": 0.43, "share_of_its_oxygens_on_Hf": 0.74}}, "Si_O_Si_bridges": 41, "oxygens_on_one_Si": 14, "O_O_bonds": 0}, "structure_from_the_learned_potentials": {"cell_angstrom": [10.5, 10.5, 29.0], "elements": "O O O O O Si Si O Si Si Si O Si Si O O O Si O Si Si O O Si Si Si O O O O O Si O O O O O O O O Si O O O Si O O O O O O O O Si O O O Si Si O Si Si Si O Si O Si O O O O O Hf O O O Hf O Hf O O O O O O O Hf O O O Hf Hf O O O O Hf O O O O O O Hf Hf O Hf O Hf O O Hf O O Hf Hf O O Hf O Hf O Hf O Hf O Hf O O Hf O Hf O O Hf O O O O O O O Hf Hf Sr Ga O Sr O Sr Ga O Sr O O O O O O Ga O Ga", "tags": "101011000000111100101101001100010011001110100001010111001011010010110110211222221212112212212221212111111112222111222112211211122212121221211211111111111111111111", "positions_angstrom": [[9.372, 7.473, 10.04], [6.463, 9.793, 5.386], [8.833, 6.54, 12.322], [7.145, 3.904, 5.767], [6.389, 6.892, 12.936], [9.275, 0.87, 9.112], [5.062, 9.721, 6.224], [4.737, 3.018, 6.31], [2.286, 0.317, 6.303], [1.471, 7.931, 7.572], [6.609, 5.971, 8.659], [3.157, 4.156, 8.04], [2.616, 5.376, 12.075], [8.607, 6.226, 10.684], [1.209, 8.201, 9.17], [2.03, 4.299, 13.189], [5.326, 6.929, 8.284], [5.747, 4.28, 6.501], [4.192, 5.628, 12.397], [3.699, 2.698, 7.5], [0.004, 8.642, 10.171], [4.481, 2.282, 11.549], [3.79, 0.089, 5.667], [0.579, 4.4, 14.009], [8.681, 3.822, 6.334], [6.807, 9.943, 8.653], [9.84, 10.064, 9.839], [4.477, 8.133, 11.442], [4.597, 8.189, 6.114], [6.177, 4.528, 8.052], [0.676, 4.201, 8.678], [3.851, 1.693, 10.189], [8.748, 3.639, 7.954], [8.982, 10.395, 5.447], [1.871, 6.776, 12.211], [7.039, 6.088, 10.23], [1.889, 9.407, 7.015], [8.011, 6.479, 7.938], [9.707, 2.234, 9.882], [7.645, 0.789, 9.056], [2.147, 3.917, 9.327], [4.516, 2.015, 8.718], [5.434, 9.501, 15.786], [9.978, 0.842, 7.663], [9.97, 1.032, 6.047], [5.452, 10.163, 7.763], [8.366, 7.775, 5.624], [2.362, 2.395, 9.947], [2.732, 6.909, 7.32], [0.409, 8.804, 11.719], [0.962, 0.732, 5.439], [4.127, 7.824, 13.932], [3.888, 0.028, 10.411], [4.816, 7.098, 12.677], [9.45, 2.54, 5.688], [2.49, 1.681, 7.177], [8.201, 7.42, 14.854], [7.912, 9.303, 5.965], [5.11, 9.592, 11.054], [6.329, 9.266, 10.028], [9.066, 6.73, 6.678], [7.773, 6.474, 13.627], [4.341, 6.862, 6.975], [4.889, 5.607, 6.07], [5.216, 0.591, 15.896], [9.337, 5.275, 5.997], [9.722, 3.719, 9.235], [9.952, 3.592, 13.223], [0.046, 7.358, 7.009], [2.469, 4.9, 10.544], [9.28, 4.803, 10.354], [7.828, 9.237, 7.598], [9.537, 9.404, 22.074], [1.196, 3.49, 18.57], [4.507, 1.316, 14.588], [0.15, 0.654, 21.795], [6.868, 7.654, 23.165], [5.717, 2.404, 23.604], [4.277, 2.402, 22.085], [2.909, 9.396, 23.547], [9.363, 9.281, 19.816], [0.465, 5.905, 23.61], [10.423, 8.811, 17.043], [5.717, 5.908, 23.604], [0.872, 3.86, 15.503], [9.824, 0.91, 17.786], [6.869, 4.155, 23.17], [2.908, 5.899, 23.558], [10.014, 6.277, 16.857], [0.15, 4.153, 21.798], [9.534, 2.405, 22.077], [8.162, 4.174, 19.501], [2.872, 0.653, 21.599], [5.397, 4.152, 21.789], [2.908, 2.395, 23.563], [6.483, 4.313, 16.722], [9.536, 5.905, 22.073], [4.142, 2.382, 19.931], [0.465, 2.402, 23.614], [8.884, 4.14, 17.644], [4.411, 0.92, 17.307], [1.379, 7.058, 18.65], [3.853, 4.07, 17.73], [0.058, 2.8, 17.052], [4.251, 7.812, 15.963], [3.813, 5.782, 19.848], [9.896, 7.452, 18.657], [5.398, 7.651, 21.779], [4.28, 5.9, 22.084], [2.875, 7.64, 21.599], [8.156, 2.408, 23.542], [2.952, 7.924, 19.423], [7.02, 2.466, 13.128], [2.812, 6.348, 15.938], [1.617, 7.65, 23.184], [1.615, 4.149, 23.19], [8.125, 4.154, 21.585], [2.078, 9.693, 19.013], [2.873, 3.93, 19.451], [8.125, 0.658, 21.585], [6.866, 0.655, 23.168], [6.584, 5.418, 19.253], [8.614, 0.686, 19.38], [8.156, 9.405, 23.535], [1.029, 7.256, 15.918], [6.9, 10.286, 18.774], [5.153, 0.759, 19.136], [2.872, 4.142, 21.606], [0.466, 9.402, 23.612], [4.282, 9.401, 22.076], [9.33, 2.484, 20.018], [1.617, 0.65, 23.186], [8.842, 2.584, 15.7], [0.153, 7.655, 21.79], [5.164, 5.518, 17.901], [5.717, 9.404, 23.598], [8.157, 5.908, 23.537], [9.348, 5.872, 19.894], [8.127, 7.652, 21.583], [4.526, 9.479, 19.96], [7.051, 2.307, 18.782], [5.395, 0.654, 21.783], [7.984, 5.899, 16.433], [1.321, 10.221, 17.325], [6.646, 8.013, 19.628], [0.28, 7.367, 12.928], [6.712, 1.17, 16.087], [8.035, 9.486, 16.156], [7.834, 5.043, 14.399], [3.211, 3.274, 15.558], [5.526, 1.559, 12.905], [5.564, 10.274, 12.432], [2.515, 9.449, 13.073], [8.012, 7.476, 17.744], [0.709, 8.474, 14.339], [4.403, 7.524, 18.074], [1.546, 1.511, 16.473], [2.511, 8.983, 16.239], [0.248, 5.986, 14.242], [7.354, 2.709, 16.899], [5.893, 6.608, 16.272], [8.351, 3.199, 14.011]]}, "structure_after_r2SCAN": {"cell_angstrom": [10.5, 10.5, 29.0], "elements": "O O O O O Si Si O Si Si Si O Si Si O O O Si O Si Si O O Si Si Si O O O O O Si O O O O O O O O Si O O O Si O O O O O O O O Si O O O Si Si O Si Si Si O Si O Si O O O O O Hf O O O Hf O Hf O O O O O O O Hf O O O Hf Hf O O O O Hf O O O O O O Hf Hf O Hf O Hf O O Hf O O Hf Hf O O Hf O Hf O Hf O Hf O Hf O O Hf O Hf O O Hf O O O O O O O Hf Hf Sr Ga O Sr O Sr Ga O Sr O O O O O O Ga O Ga", "tags": "101011000000111100101101001100010011001110100001010111001011010010110110211222221212112212212221212111111112222111222112211211122212121221211211111111111111111111", "positions_angstrom": [[9.34, 7.456, 9.983], [6.463, 9.793, 5.386], [8.789, 6.544, 12.288], [7.145, 3.904, 5.767], [6.333, 6.914, 12.843], [9.263, 0.872, 9.107], [5.062, 9.721, 6.224], [4.737, 3.018, 6.31], [2.286, 0.317, 6.303], [1.471, 7.931, 7.572], [6.609, 5.971, 8.659], [3.157, 4.156, 8.04], [2.561, 5.39, 12.059], [8.592, 6.218, 10.658], [1.195, 8.209, 9.167], [1.958, 4.298, 13.142], [5.326, 6.929, 8.284], [5.747, 4.28, 6.501], [4.139, 5.635, 12.371], [3.699, 2.698, 7.5], [-0.04, 8.624, 10.146], [4.462, 2.279, 11.529], [3.79, 0.089, 5.667], [0.502, 4.392, 13.955], [8.681, 3.822, 6.334], [6.807, 9.943, 8.653], [9.81, 10.052, 9.815], [4.419, 8.127, 11.37], [4.597, 8.189, 6.114], [6.177, 4.528, 8.052], [0.676, 4.201, 8.678], [3.836, 1.692, 10.176], [8.748, 3.639, 7.954], [8.982, 10.395, 5.447], [1.808, 6.785, 12.198], [7.024, 6.069, 10.225], [1.889, 9.407, 7.015], [8.011, 6.479, 7.938], [9.709, 2.23, 9.879], [7.633, 0.801, 9.042], [2.144, 3.92, 9.321], [4.516, 2.015, 8.718], [5.316, 9.52, 15.735], [9.978, 0.842, 7.663], [9.97, 1.032, 6.047], [5.452, 10.163, 7.763], [8.366, 7.775, 5.624], [2.352, 2.399, 9.938], [2.732, 6.909, 7.32], [0.316, 8.769, 11.702], [0.962, 0.732, 5.439], [4.059, 7.854, 13.863], [3.866, 0.026, 10.372], [4.754, 7.112, 12.624], [9.45, 2.54, 5.688], [2.49, 1.681, 7.177], [8.099, 7.42, 14.792], [7.912, 9.303, 5.965], [5.078, 9.581, 11.016], [6.326, 9.26, 10.02], [9.066, 6.73, 6.678], [7.693, 6.477, 13.562], [4.341, 6.862, 6.975], [4.889, 5.607, 6.07], [5.13, 0.61, 15.84], [9.337, 5.275, 5.997], [9.725, 3.713, 9.232], [9.892, 3.584, 13.144], [0.046, 7.358, 7.009], [2.435, 4.922, 10.524], [9.275, 4.799, 10.344], [7.828, 9.237, 7.598], [9.327, 9.431, 21.979], [0.994, 3.545, 18.508], [4.451, 1.334, 14.518], [-0.06, 0.681, 21.699], [6.659, 7.68, 23.07], [5.507, 2.431, 23.509], [4.068, 2.429, 21.99], [2.699, 9.422, 23.452], [9.178, 9.302, 19.724], [0.255, 5.931, 23.515], [10.261, 8.822, 16.972], [5.508, 5.934, 23.509], [0.782, 3.824, 15.437], [9.646, 0.917, 17.702], [6.66, 4.182, 23.075], [2.698, 5.926, 23.463], [9.854, 6.273, 16.799], [-0.059, 4.179, 21.702], [9.324, 2.431, 21.982], [7.993, 4.194, 19.417], [2.662, 0.679, 21.504], [5.188, 4.179, 21.693], [2.699, 2.421, 23.468], [6.285, 4.307, 16.599], [9.326, 5.931, 21.978], [3.953, 2.406, 19.844], [0.256, 2.428, 23.519], [8.683, 4.156, 17.547], [4.298, 0.972, 17.221], [1.239, 7.084, 18.46], [3.67, 4.072, 17.664], [-0.082, 2.796, 16.974], [4.126, 7.841, 15.901], [3.617, 5.81, 19.76], [9.729, 7.474, 18.583], [5.189, 7.677, 21.684], [4.07, 5.927, 21.989], [2.665, 7.667, 21.503], [7.946, 2.435, 23.447], [2.79, 7.933, 19.324], [7.046, 2.343, 13.036], [2.724, 6.342, 15.869], [1.408, 7.676, 23.088], [1.406, 4.176, 23.095], [7.915, 4.181, 21.49], [1.835, 9.687, 19.004], [2.68, 3.954, 19.366], [7.915, 0.685, 21.49], [6.656, 0.682, 23.072], [6.424, 5.44, 19.114], [8.432, 0.708, 19.298], [7.946, 9.432, 23.44], [0.931, 7.237, 15.932], [6.716, 10.309, 18.712], [4.986, 0.792, 19.071], [2.663, 4.169, 21.511], [0.256, 9.429, 23.516], [4.072, 9.427, 21.981], [9.148, 2.508, 19.926], [1.408, 0.677, 23.09], [8.738, 2.598, 15.625], [-0.057, 7.682, 21.694], [4.984, 5.52, 17.792], [5.508, 9.431, 23.502], [7.947, 5.935, 23.442], [9.172, 5.891, 19.802], [7.917, 7.679, 21.487], [4.322, 9.506, 19.853], [6.879, 2.332, 18.706], [5.186, 0.681, 21.688], [7.825, 5.913, 16.371], [1.155, 10.221, 17.293], [6.456, 8.033, 19.52], [0.204, 7.35, 12.933], [6.626, 1.177, 16.029], [7.953, 9.514, 16.095], [7.719, 5.032, 14.307], [3.111, 3.224, 15.524], [5.49, 1.535, 12.877], [5.527, 10.252, 12.394], [2.418, 9.408, 12.912], [7.877, 7.51, 17.668], [0.671, 8.455, 14.321], [4.27, 7.533, 18.003], [1.428, 1.523, 16.477], [2.394, 8.97, 16.276], [0.152, 5.962, 14.219], [7.225, 2.741, 16.82], [5.763, 6.635, 16.197], [8.288, 3.203, 13.93]]}, "run_times": ["melt and quench of 2 cells with the learned potential PET-MAD, 64 runs (162 atoms): 2,303 to 5,479 s each on 4 vCPUs (AMD EPYC, Intel Xeon).", "r²SCAN relaxation, 128 runs (162 atoms): 106 to 926 s each on 16 vCPUs (AMD EPYC, Intel Xeon).", "HSE06 single point, 4 runs (162 atoms): 407 to 569 s each on 16 vCPUs (AMD EPYC)."]}